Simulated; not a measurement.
{"formula": "Y3RuO7", "space_group": "C222_1", "property": "a calculation that gave no result", "of": {"calculation": "magnetocrystalline anisotropy", "settings": {"functional": "r2SCAN", "self-consistent": false}}, "method": {"name": "magnetocrystalline anisotropy, for the crystal as relaxed in r²SCAN", "program": "dft"}, "notes": ["The remaining notes are on the crystal's structure and ground state.", "r²SCAN can choose the wrong magnetic order, or give one to a crystal that really has none."], "caution": "The crystal's structure or ground state is in some doubt; see the notes after the results.", "structure": {"cell": {"a": 7.414, "b": 10.412, "c": 7.361}, "sites": [["Y", "4a", 0.0211, 0, 0], ["Y", "8c", 0.2329, 0.2682, 0.7542], ["Ru", "4a", 0.5002, 0, 0], ["O", "4b", 0, 0.1301, 0.25], ["O", "4b", 0, 0.5664, 0.25], ["O", "4b", 0, 0.8622, 0.25], ["O", "8c", 0.187, 0.3752, 0.0341], ["O", "8c", 0.2, 0.3773, 0.4739]], "relaxed_in": "r²SCAN", "starting_structure": "a calculated one from the Alexandria database"}, "ground_state": {"method": "r²SCAN", "program": "dft", "energy_above_hull_meV_per_atom": 0, "magnetic_order": "antiferromagnetic"}, "notes_on_the_results": {"notes": ["The anisotropy is not settled, since spin–orbit coupling cants the spins or mixes the levels too strongly for second variation to hold. Second variation gives K = 8839.28 MJ/m³, which isn't given as a value. Spin–orbit coupling is added to the collinear state by second variation. In r²SCAN the spin moments within atomic spheres are Ru ±1.56, O4 ±0.16, O5 ±0.10 μB. Without spin–orbit coupling, and on a rough k-mesh, the gap is about 1.1 eV. The finest k-mesh has 360 points, with 158 empty bands and a smearing of 0.05 eV.", "The remaining notes are on the crystal's structure and ground state.", "Without a U, the gap in r²SCAN of a compound with moments on an open d shell can be several times too narrow.", "The ground state leaves out spin–orbit coupling, which is strong on Ru, and can change or remove the moments, and with them the order and any gap."]}, "run_times": {"this_calculation": ["r²SCAN single point with force-theorem magnetic anisotropy, 2 runs (22 atoms, 45 k-points, spin-polarised): 52 s and 2.9 min (360-point k-mesh for the non-self-consistent bands) on 16 vCPUs (AMD EPYC).", "pymatgen, Ewald sums of magnetic dipoles: 1 s on 4 vCPUs (AMD EPYC).", "Together these used 61 vCPU-minutes."]}}